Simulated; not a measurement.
{"formula": "Sc5Zr4N10", "space_group": "C2/m", "property": "surface energy and work function", "of": {"face": "(0 0 1)", "termination": "half a plane of N, with ZrN at 1.02 Å beneath it as cut"}, "method": {"name": "r²SCAN on a slab", "program": "dft", "known_error": "In our r²SCAN tests, work functions were 0.2 eV too low on average and up to 0.7 (37 faces of 16 crystals), and five elements' mean surface energies within 21% of measurement; compounds' are untested."}, "notes": ["The surface stress is rough: in our test on one face of a metal, it went from 0.8 to 1.9 N/m with the mesh and the thickness.", "The cut leaves half of one plane on each side, and a face that ends in a whole plane can have very different values.", "The cut breaks 17.6 Zr–N (2.19 to 2.26 Å) and 17.6 Zr–Zr (3.15 to 3.16 Å) bonds per nm², for the two new faces together.", "The slab is bare and stoichiometric. A learned potential (PET-OMat) chose its cut and starting positions, from which r²SCAN relaxed it. A reconstruction may have been missed, and no other thickness was tried."], "values": {"surface_energy_J_per_m2": 1.83, "work_function_eV": 3.51, "tensile_surface_stress_averaged_over_directions_N_per_m": -0.6, "outer_atoms_move_out_from_slab_middle_A": {"N": -0.18}}, "structure": {"cell": {"a": 10.162, "b": 4.477, "c": 10.151, "beta": 90.08}, "sites": [["Sc", "2a", 0, 0, 0], ["Sc", "4i", 0.302, 0, 0.0963], ["Sc", "4i", 0.3998, 0, 0.7992], ["Zr", "4i", 0.0931, 0, 0.6952], ["Zr", "4i", 0.1999, 0, 0.4029], ["N", "2b", 0, 0.5, 0], ["N", "2c", 0, 0, 0.5], ["N", "4i", 0.0995, 0, 0.2029], ["N", "4i", 0.199, 0, 0.9003], ["N", "4i", 0.2837, 0, 0.6041], ["N", "4i", 0.3939, 0, 0.2875]], "relaxed_in": "r²SCAN", "starting_structure": "a calculated one from the Materials Project", "slab": {"atoms": 76, "thickness_A": 20.3, "surface_cell": {"a": 5.55, "b": 8.42, "gamma": 103.3}}}, "ground_state": {"method": "r²SCAN", "program": "dft", "energy_above_hull_meV_per_atom": 45, "magnetic_order": "none"}, "notes_on_the_results": {"notes": ["Another cut of this face gives 2.0 J/m², as the mean of its two sides."]}, "run_times": {"this_property": ["The learned potential PET-OMat, first guess at the structure, which DFT may not use (19 atoms): 8 s on 4 vCPUs (Intel Xeon).", "The learned potential PET-OMat, screening and relaxations of candidate slabs, 4 runs: from 38 s (at most 112 atoms, 1 face) to 2.9 min (at most 112 atoms, 16 faces) on 16 vCPUs, summing to 6.0 min.", "r²SCAN relaxation in a fixed cell (95 atoms, 16 k-points, cell with vacuum, 6 steps): 6 s on one H100 GPU.", "r²SCAN single point (95 atoms, 36 k-points, cell with vacuum): 6 s on one H100 GPU.", "r²SCAN single point (19 atoms, 1,044 k-points): 89 s on 16 vCPUs (AMD EPYC).", "r²SCAN single point (19 atoms, 975 k-points): 2.1 min on 4 vCPUs (AMD EPYC 9R45).", "r²SCAN relaxation in a fixed cell (57 atoms, 36 k-points, cell with vacuum, 7 steps): 7 s on one H100 GPU.", "r²SCAN relaxation in a fixed cell, 2 runs (cell with vacuum): 80 s (38 atoms, 81 k-points, 7 steps) and 6.2 min (76 atoms, 35 k-points, 6 steps) on 16 vCPUs.", "r²SCAN single point (57 atoms, 65 k-points, cell with vacuum): 5.2 min on 4 vCPUs (AMD EPYC 9R45).", "r²SCAN single point, 4 runs: from 53 s (19 atoms, 1,183 k-points) to 3.3 min (38 atoms, 490 k-points) on 16 vCPUs (Intel Xeon), summing to 9.3 min.", "Together these used 7.0 vCPU-hours and 19 s of an H100.", "These runs were for 4 cuts of its faces together."]}}